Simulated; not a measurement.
{"formula": "PtOF2", "space_group": "Pca2_1", "property": "doping limits", "method": {"name": "r²SCAN+rVV10 supercells of the charged native defects, at one k-point, corrected for their size, and set against HSE06's band edges", "program": "VASP 6.6.1, with our DFT code for the band edges and the permittivity, and pydefect 0.10.1 for the correction", "known_error": "Where two crystals' limits differed by 0.75 eV or more, the one with the lower value had reached the higher measured carrier density in 26 of 26 p-type pairs, mostly against three oxides, and 36 of 47 n-type ones, and in wide gaps the limits can be too hopeful by 0.7 eV or more."}, "notes": ["The limits are from vacancies of Pt, O and F; interstitial Pt, O and F; the antisites F on O, F on Pt, O on Pt, Pt on F, Pt on O and O on F. Net charges are in brackets, with any spin. With its electrons paired, each is taken at its usual charges, or, if it has none, at growing charges of both signs, up to one that is too great for it, and beyond 4 only as far as its ions' full charges lead. Unpaired electrons are tried where one of those states has a level for them. A listed state needn't be the defect's stable one anywhere in the gap, and at a high charge may include carriers that the host traps beside it. The supercell has 64 atoms, and its images lie 9.8 Å apart. There, at one mean-value k-point, away from Γ, VASP relaxed 95 defect structures with PBEsol, and then, with r²SCAN+rVV10, each defect's best at each charge that it held. A relaxation stops, often at its first step in the second functional, once it is predicted to gain under 4 meV more in the first or 8 meV in the second, and that gain is counted. One that runs out of steps may have up to 50 meV left. The size correction (after Kumagai and Oba) uses a static permittivity of 4.4 to 8.6 by axis.", "A limit is the Fermi level at which the first of these native defects costs nothing, and says nothing of whether a dopant dissolves or is shallow. The growth may be as rich in F as the element is at 0 K, and isn't limited by the hot gas.", "The remaining notes are on the crystal's structure and ground state.", "With spin–orbit coupling a gap in r²SCAN+rVV10 is usually too narrow, so it needn't be nearer the real one than the gap without."], "caution": "The crystal's structure or ground state is in some doubt; see the notes after the results.", "values": {"host_band_gap_eV": 2.42, "p_type_limit_above_valence_band_eV": 0.11, "n_type_limit_below_conduction_band_eV": -0.22, "growth_for_these_limits": "the one that needs the least gas"}, "structure": {"cell": {"a": 4.895, "b": 7.478, "c": 4.938}, "sites": [["Pt", "4a", 0.007, 0.1625, 0], ["O", "4a", 0.1461, 0.0721, 0.3508], ["F", "4a", 0.1541, 0.3816, 0.1218], ["F", "4a", 0.1644, 0.7339, 0.1675]], "relaxed_in": "r²SCAN+rVV10", "starting_structure": "a calculated one from the Open Quantum Materials Database"}, "ground_state": {"method": "r²SCAN+rVV10", "program": "our DFT code", "energy_above_hull_meV_per_atom": 40, "magnetic_order": "none"}, "notes_on_the_results": {"notes": ["Aligned by the mean electrostatic potential, HSE06's valence-band top lies 1.04 eV below r²SCAN+rVV10's, and its conduction-band bottom 0.42 eV above r²SCAN+rVV10's, whose gap is 0.95 eV with the supercell's settings. These values leave out spin–orbit coupling, which narrows the ground state's gap by 0.18 eV. In compounds of Pt, HSE06's gap may err either way, and the limits with it, which we haven't checked. The chemical potentials are bounded by the crystal's competing phases, calculated in our DFT code with r²SCAN+rVV10 at 0 K, and by O₂ at 1000 K and 1 bar, with free energies from CODATA and the NIST-JANAF tables. Any lower form of its own formula is ignored. These energies put the crystal 40 meV per atom above its competing phases of other formulas, so it is taken as level with them, which narrows the chemical potentials' range or fixes them.", "p-type limit: 0.11 eV, counted from the valence-band top into the gap. With the Fermi level there, F on O (+) costs nothing. By HSE06's edges that is too near the edge to tell whether p-type doping is hindered. This is with chemical potentials, counted from the elements at 0 K, of −0.13 eV for Pt, −0.94 eV for O and −1.79 eV for F, in equilibrium with solid PtF₄ from the Materials Project, solid PtO₂ from the Materials Project and solid Pt₃O₄ from the Materials Project. By these energies the crystal can't form from O₂ at 1000 K and 1 bar (−1.10 eV for O), so the growth that needs the least of that gas is taken, whether or not it is the best. For p-type doping it is usually the worst.", "In that growth, with the Fermi level at the valence-band top, the formation energies, in the order in which the donors would pin it, are −0.11 eV for F on O (+), −0.07 eV for Pt on F (+), −0.19 eV for interstitial Pt (3+, spin 1/2), 0.53 eV for interstitial Pt (4+), 0.27 eV for interstitial Pt (2+), 2.43 eV for Pt on O (2+, spin 1), 4.89 eV for Pt on O (4+), 1.73 eV for the F vacancy (+), 2.57 eV for interstitial F (+), 3.00 eV for Pt on O (+, spin 1/2), 9.57 eV for O on Pt (2+) and 10.60 eV for F on Pt (+). Where a defect costs more at a greater charge, by these energies it never takes that charge with the Fermi level in the gap. F on O (+) has 3 Pt at 2.05 to 2.17 Å, where O had 3 Pt at 1.97 to 2.04 Å.", "n-type limit: −0.22 eV, counted from the conduction-band bottom into the gap, and so inside the band. Only with the Fermi level there would O on F (−) cost nothing. In a gap this wide, the error in that edge leaves it open whether n-type doping is hindered. This is in the same growth.", "In that growth, with the Fermi level at the conduction-band bottom, the formation energies, in the order in which the acceptors would pin it, are 0.22 eV for O on F (−), 0.79 eV for the F vacancy (−), 4.02 eV for the Pt vacancy (4−), 3.69 eV for the Pt vacancy (3−, spin 1/2), 4.95 eV for F on Pt (3−), 1.83 eV for Pt on F (−), 4.92 eV for F on Pt (2−, spin 1/2), 4.93 eV for O on Pt (2−), 5.46 eV for Pt on O (2−), 2.78 eV for interstitial F (−), 4.23 eV for Pt on O (−, spin 1/2), 5.45 eV for O on Pt (−, spin 1/2) and 5.86 eV for F on Pt (−, spin 1). Where a defect costs more at a greater charge, by these energies it never takes that charge with the Fermi level in the gap. For a lower form of F on Pt (−, spin 1) there is only a rough estimate from PBEsol, by which it would pin the Fermi level later. O on F (−) has 2 Pt at 1.94 Å, where F had 2 Pt at 2.01 Å.", "The O vacancy (2+), the O vacancy (+), F on Pt (3+), F on Pt (2+), O on Pt (4+), O on Pt (+), O on Pt (3+), Pt on F (3+), Pt on F (2+), Pt on O (6+), Pt on O (3+) and Pt on O (5+) are left out, since each doesn't hold that charge here, and takes electrons from the valence band or from distant atoms. Interstitial O (2−), interstitial O (−), F on Pt (5−), F on Pt (4−), O on Pt (4−), O on Pt (3−), Pt on F (3−), Pt on F (2−), Pt on O (4−) and Pt on O (3−) are left out, since each doesn't hold that charge here, and gives electrons to the conduction band or to distant atoms. Whether a defect holds a charge was tested only in PBEsol or r²SCAN, so a state that is left out might be held with the Fermi level between r²SCAN's band edge and HSE06's. Both limits lie beyond r²SCAN's own band edges, so such a state could pin the Fermi level sooner. One of the runs for F on Pt (3−) gave no usable energy, so a cheaper form may have been missed. A hole or an electron in a wide orbital that is made of a band's own states is taken to move with that band's edge from r²SCAN to HSE06. The formation energies above include that change, which is 2.09 eV for the F vacancy (+), 4.18 eV for F on Pt (+), 4.18 eV for O on Pt (2+), 2.09 eV for Pt on O (4+), 0.83 eV for the F vacancy (−), 0.83 eV for Pt on F (−) and 0.83 eV for Pt on O (2−).", "The remaining notes are on the crystal's structure and ground state.", "In our tests on compounds of Rh, Ir, Pd, Pt or Au with oxygen or a halogen, so narrow a gap in r²SCAN+rVV10 was typically 45 to 65% narrower than HSE06's, which may itself be too wide."]}, "run_times": {"this_property": ["Our DFT code, r²SCAN single point, 2 runs (16 atoms): 10 s (75 k-points) and 19 s (216 k-points) on 4 vCPUs (AMD EPYC).", "Our DFT code, r²SCAN single point with band energies (16 atoms, 75 k-points, bands at 95 k-points): 14 s on 16 vCPUs (AMD EPYC).", "Our DFT code, r²SCAN single point with band energies (16 atoms, 75 k-points, bands at 28 k-points): 15 s on 4 vCPUs (AMD EPYC).", "Our DFT code, HSE06 single point with band energies (16 atoms, 96 k-points, bands at 1 k-point): 93 s on 16 vCPUs (AMD EPYC).", "Our DFT code, r²SCAN single point with band energies (16 atoms, 96 k-points, bands at 4 k-points): 16 s on 4 vCPUs (AMD EPYC).", "Our DFT code, r²SCAN DFPT Γ-point phonons, permittivity and Born charges with their ground state (16 atoms, 150 k-points, further k-points of its own for the field's response): 90 s on 16 vCPUs (AMD EPYC).", "pydefect, finite-size charge corrections, 124 runs: 1 to 4 s each on 4 vCPUs, summing to 4.3 min.", "Its runs, timed or not, include those on the perfect crystal, and any on an element, but not those behind its hull of competing phases."]}}